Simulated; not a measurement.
{"formula": "Sc5Bi", "space_group": "Cmmm", "property": "orbital make-up of the electronic states", "method": {"name": "r²SCAN, with Löwdin's projections of the states", "program": "our DFT code", "known_error": "In our tests on 61 crystals, our DFT code and VASP agreed within 0.05 eV on a centre and 1 point on a share nine times in ten, but another choice of orbitals often changes a share by 10 to 60% of itself, and typically moves a centre by 0.1 eV, or by 0.3 for an early metal's d and 0.7 for a metal's p."}, "notes": ["Our DFT code projects the states on free atoms' orbitals, made orthogonal by Löwdin's method, and our own script averages over energy, so counts and shares are approximate.", "A shell's centre is the mean energy of the middle 80% of its filled states, over all its element's atoms, and its marks are the means around their 10% and 90% points. Its count includes its share of the bonds, so a formally empty shell has one too.", "Energies are from the Fermi level, and states are counted down to −17 eV. A shell may have gaps between its marks, so its centre is a mean and needn't be a level. Weight in a distant band can pull a mark far out, and the centre too.", "Densities of states are of both spins, and are converged to about 5%, except beside narrow peaks and in dips. Those at the Fermi level are averaged over about 0.1 eV, so beside a steep edge they take in its tail.", "The rest of the states lies in shells that aren't named, such as most elements' outer s, or in no orbital, as between the atoms. Most metals' empty p shells aren't projected on, so their neighbours' counts and shares take in part of that weight.", "The d shell of Sc is wide enough to take in part of the neighbours' states, so its weight in the filled states and at the Fermi level can be too high.", "These states are calculated without spin–orbit coupling, which would split Bi 6p.", "The remaining notes are on the crystal's structure and ground state.", "r²SCAN can give a metal moments that are too large, or that the real one lacks, and can choose the wrong order."], "values": {"filled_shells": {"Sc 3d": {"electrons_per_atom": 1.9, "centre_eV": -1.09, "lower_mark_eV": -3.1, "upper_mark_eV": -0.2}, "Bi 6s": {"electrons_per_atom": 1.7, "centre_eV": -11.71, "lower_mark_eV": -12.0, "upper_mark_eV": -10.2}, "Bi 6p": {"electrons_per_atom": 4.0, "centre_eV": -3.46, "lower_mark_eV": -4.8, "upper_mark_eV": -1.9}}, "states_at_the_fermi_level_per_eV_per_atom": 0.89, "mean_states_per_eV_per_atom_in_ranges_from_the_fermi_level": {"−1.5 to 0 eV": 0.95, "−0.3 to 0 eV": 0.84, "0 to 0.3 eV": 1.15, "0 to 1.5 eV": 1.29}, "shares_at_the_fermi_level_percent": {"Sc 3d": 86, "Bi 6p": 2, "the rest": 12}, "states_at_the_fermi_level_per_eV_per_atom_of_its_element": {"Sc 3d": 0.92, "Bi 6s": 0.005, "Bi 6p": 0.094}}, "structure": {"cell": {"a": 4.495, "b": 14.646, "c": 4.439}, "sites": [["Sc", "2a", 0, 0, 0], ["Sc", "4i", 0, 0.3306, 0], ["Sc", "4j", 0, 0.1673, 0.5], ["Bi", "2c", 0.5, 0, 0.5]], "relaxed_in": "r²SCAN", "starting_structure": "a calculated one from the Alexandria database"}, "ground_state": {"method": "r²SCAN", "program": "our DFT code", "energy_above_hull_meV_per_atom": 76, "magnetic_order": "ferromagnetic"}, "notes_on_the_results": {"notes": ["Within 1.5 eV of the Fermi level the density of states, per eV and atom and averaged over about 0.1 eV, is highest (1.58) at +0.60 eV. Within 1.5 eV of the Fermi level it is lowest (0.73) at −0.90 eV."]}, "run_times": {"this_property": ["Our DFT code, r²SCAN single point with density of states (6 atoms, 8×8×8 k-mesh, 15×15×15 k-mesh for the density of states, spin-polarised): 53 s on 16 vCPUs (AMD EPYC)."]}}